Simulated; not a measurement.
{"material": "amorphous Fe₇₁B₂₁Ta₈", "nominal_atomic_percent": {"B": 21.0, "Fe": 71.0, "Ta": 8.0}, "how_its_cells_were_made": "The learned potential PET-OMat-S 1.0 cooled 4 melts of about 100 atoms (starting temperature 2400 to 3900 K) at 66 to 110 K/ps, with its pressure corrected to DFT's, to 45% of their starting temperature, and then to 300 K in a few ps. VASP, in r²SCAN at one k-point, with collinear spin from a ferromagnetic start, then relaxed each glass's atoms and volume at 0 K. So fast a quench leaves more disorder than a real glass has, and the composition may really crystallise or unmix.", "cell": "Number 2 of 4. One cell's values scatter about the glass's.", "atoms_in_the_cell": {"B": 22, "Fe": 73, "Ta": 8}, "structure": {"method": "A learned potential's quench, relaxed in r²SCAN by VASP.", "cubic_cell_side_angstrom": 10.395, "positions_angstrom": {"B": [[1.75, 6.31, 9.37], [5.08, 5.2, 1.87], [8.67, 5.31, 3.23], [5.15, 2.72, 6.38], [8.28, 7.42, 8.5], [0.08, 3.97, 6.51], [6.11, 9.69, 0.15], [7.89, 2.67, 7.62], [3.82, 9.35, 5.44], [2.31, 8.97, 1.39], [3.83, 3.05, 3.45], [1.94, 7.9, 2.67], [6.39, 5.58, 6.04], [9.41, 1.26, 1.16], [3.15, 7.01, 3.59], [2.78, 6.12, 5.04], [5.94, 1.13, 2.96], [8.55, 10.37, 6.19], [9.74, 7.55, 4.64], [4.64, 7.68, 7.69], [9.26, 8.37, 1.06], [0.6, 1.25, 4.92]], "Fe": [[9.81, 1.68, 3.27], [3.6, 9.07, 3.23], [1.36, 2.36, 6.53], [9.22, 2.04, 5.9], [10.01, 2.78, 8.17], [6.31, 0.66, 8.85], [1.81, 9.39, 9.54], [9.38, 7.97, 6.63], [1.75, 2.99, 9.57], [5.45, 1.09, 0.87], [4.58, 4.65, 5.81], [0.13, 1.06, 9.73], [3.0, 9.06, 7.3], [6.3, 5.22, 3.87], [3.37, 3.48, 7.59], [4.3, 2.22, 9.5], [8.23, 6.09, 5.13], [8.74, 9.92, 2.52], [2.36, 1.03, 8.36], [9.89, 9.85, 4.72], [8.66, 0.89, 8.18], [3.38, 4.96, 9.49], [4.45, 8.78, 0.89], [5.4, 10.26, 4.6], [7.49, 8.79, 5.05], [1.12, 4.77, 8.07], [10.33, 8.19, 2.84], [7.89, 3.38, 3.71], [0.81, 2.3, 1.33], [1.94, 4.38, 5.54], [5.31, 5.73, 8.07], [4.34, 0.96, 7.03], [1.39, 10.38, 3.15], [3.45, 7.51, 9.39], [7.79, 9.31, 7.76], [5.26, 6.46, 0.24], [8.09, 10.29, 0.18], [1.18, 5.0, 0.54], [9.32, 6.24, 1.26], [3.14, 6.44, 1.47], [4.29, 9.99, 9.2], [6.3, 9.6, 2.38], [7.63, 1.72, 2.01], [5.54, 9.35, 6.88], [1.75, 2.63, 3.54], [8.08, 7.37, 3.05], [9.95, 6.4, 9.24], [5.4, 7.16, 2.66], [7.05, 3.6, 5.9], [1.09, 7.7, 7.94], [7.43, 5.83, 9.62], [7.65, 0.81, 4.32], [0.27, 9.94, 1.07], [6.77, 1.16, 6.51], [3.42, 2.45, 5.32], [9.64, 8.86, 9.32], [2.41, 0.36, 5.32], [10.03, 3.97, 4.55], [5.63, 2.51, 4.42], [0.36, 6.06, 6.03], [9.65, 3.9, 2.05], [5.62, 3.17, 2.2], [0.94, 7.5, 0.57], [7.25, 5.08, 1.59], [5.92, 3.35, 8.1], [2.94, 6.26, 7.2], [5.56, 4.15, 10.35], [3.9, 1.13, 3.01], [7.23, 7.9, 0.84], [6.15, 8.18, 9.14], [9.61, 4.22, 10.03], [6.88, 7.24, 7.03], [3.81, 5.03, 3.55]], "Ta": [[0.4, 10.27, 7.14], [3.22, 3.67, 1.34], [2.74, 0.75, 0.77], [8.57, 4.98, 7.47], [7.74, 2.67, 10.01], [0.99, 5.81, 3.25], [4.78, 7.3, 5.32], [1.68, 8.19, 5.11]]}}, "density": {"method": "The volume that VASP's r²SCAN gave after the learned potential's quench.", "known_error": "Against 31 measured amorphous metals it was 3% high on average, and its root-mean-square error in a change was 9%.", "g_per_cm3": 8.52}}